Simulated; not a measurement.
{"formula": "Ti2Pd2Cu2GaAl", "space_group": "P-4m2", "property": "orbital make-up of the electronic states", "method": {"name": "r²SCAN, with Löwdin's projections of the states", "program": "our DFT code", "known_error": "In our tests on 61 crystals, our DFT code and VASP agreed within 0.05 eV on a centre and 1 point on a share nine times in ten, but another choice of orbitals often changes a share by 10 to 60% of itself, and typically moves a centre by 0.1 eV, or by 0.3 for an early metal's d and 0.7 for a metal's p."}, "notes": ["Our DFT code projects the states on free atoms' orbitals, made orthogonal by Löwdin's method, and our own script averages over energy, so counts and shares are approximate.", "A shell's centre is the mean energy of the middle 80% of its filled states, over all its element's atoms, and its marks are the means around their 10% and 90% points. Its count includes its share of the bonds, so a formally empty shell has one too.", "Energies are from the Fermi level, and states are counted down to −12 eV, or −17 for Ti 3d, Ga 4s, Ga 4p and Al 3p. A shell may have gaps between its marks, so its centre is a mean and needn't be a level. Weight in a distant band can pull a mark far out, and the centre too.", "Densities of states are of both spins, and are converged to about 5%, except beside narrow peaks and in dips. Those at the Fermi level are averaged over about 0.1 eV, so beside a steep edge they take in its tail.", "The rest of the states lies in shells that aren't named, such as most elements' outer s, or in no orbital, as between the atoms. Most metals' empty p shells aren't projected on, so their neighbours' counts and shares take in part of that weight."], "structure": {"cell": {"a": 4.307, "c": 6.122}, "sites": [["Ti", "1a", 0, 0, 0], ["Ti", "1c", 0.5, 0.5, 0.5], ["Pd", "2g", 0, 0.5, 0.2543], ["Cu", "2g", 0, 0.5, 0.7489], ["Ga", "1b", 0.5, 0.5, 0], ["Al", "1d", 0, 0, 0.5]], "relaxed_in": "r²SCAN", "starting_structure": "a calculated one from the Open Quantum Materials Database"}, "values": {"filled_shells": {"Ti 3d": {"electrons_per_atom": 2.9, "centre_eV": -2.09, "lower_mark_eV": -5.2, "upper_mark_eV": -0.2}, "Pd 4d": {"electrons_per_atom": 9.2, "centre_eV": -4.05, "lower_mark_eV": -5.4, "upper_mark_eV": -2.3}, "Cu 3d": {"electrons_per_atom": 9.7, "centre_eV": -3.4, "lower_mark_eV": -4.5, "upper_mark_eV": -2.4}, "Ga 4s": {"electrons_per_atom": 1.2, "centre_eV": -7.24, "lower_mark_eV": -9.0, "upper_mark_eV": -2.3}, "Ga 4p": {"electrons_per_atom": 2.8, "centre_eV": -3.32, "lower_mark_eV": -6.1, "upper_mark_eV": -0.7}, "Al 3p": {"electrons_per_atom": 2.7, "centre_eV": -3.29, "lower_mark_eV": -6.1, "upper_mark_eV": -0.6}}, "states_at_the_fermi_level_per_eV_per_atom": 0.44, "mean_states_per_eV_per_atom_in_ranges_from_the_fermi_level": {"−1.5 to 0 eV": 0.62, "−0.3 to 0 eV": 0.66, "0 to 0.3 eV": 0.28, "0 to 1.5 eV": 0.84}, "shares_at_the_fermi_level_percent": {"Ti 3d": 60, "Pd 4d": 10, "Cu 3d": 9, "Al 3p": 7, "Ga 4p": 6, "the rest": 8}, "states_at_the_fermi_level_per_eV_per_atom_of_its_element": {"Ti 3d": 1.05, "Pd 4d": 0.17, "Cu 3d": 0.16, "Ga 4s": 0.014, "Ga 4p": 0.21, "Al 3p": 0.26}}, "ground_state": {"method": "r²SCAN", "program": "our DFT code", "energy_above_hull_meV_per_atom": 19, "magnetic_order": "none"}, "notes_on_the_results": {"notes": ["Within 1.5 eV of the Fermi level the density of states, per eV and atom and averaged over about 0.1 eV, is highest (1.93) at +1.20 eV. Within 1.5 eV of the Fermi level it is lowest (0.22) at +0.25 eV."]}, "run_times": {"this_property": ["Our DFT code, r²SCAN single point with density of states (8 atoms, 384 k-points, 2,475-point k-mesh for the density of states): 73 s on 4 vCPUs (AMD EPYC)."]}}